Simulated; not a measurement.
{"formula": "TlMgRu2O8", "space_group": "C2/m", "property": "Bader charges", "method": {"name": "r²SCAN, with Bader's analysis of the density", "program": "our DFT code", "known_error": "In our tests on over 100 crystals, our DFT code's and VASP's mean charges of an element differed by 0.01 e in the median, and by about 0.3 e at most, in perchlorates, where our DFT code's match a calculation with all the electrons."}, "notes": ["Sites are numbered by element in the order of the structure's list, and are given only where an element's atoms differ by 0.05 e or more.", "A Bader charge is not an oxidation state: in a salt it's usually smaller, and in an alloy it also counts how the atoms share the space.", "Our own script averages the atoms' charges, and gives any maximum of the density on a bond between two like atoms of a non-metal or metalloid to those atoms.", "Electrons between the atoms, as in an electride, count as an atom's unless the density has a maximum there.", "The values leave out spin–orbit coupling.", "The remaining notes are on the crystal's structure and ground state.", "Without a U, r²SCAN can turn an insulating oxide or halide with moments into a metal.", "The magnetic orders were compared without spin–orbit coupling, which is strong on Ru, and can change which is lowest.", "r²SCAN can give a metal moments that are too large, or that the real one lacks, and can choose the wrong order."], "values": {"mean_charges_e": {"Tl": 0.92, "Mg": 1.78, "Ru": 2.21, "O": -0.89}, "charges_of_unlike_sites_e": {"O1": -0.88, "O2": -0.78, "O3": -0.95}, "mean_basin_volumes_Å3": {"Tl": 28.1, "Mg": 4.7, "Ru": 12.4, "O": 16.8}}, "structure": {"cell": {"a": 8.714, "b": 5.79, "c": 7.8, "beta": 94.96}, "sites": [["Tl", "2a", 0, 0, 0], ["Mg", "2c", 0, 0, 0.5], ["Ru", "4i", 0.3791, 0, 0.7098], ["O", "4i", 0.2343, 0, 0.5419], ["O", "4i", 0.3154, 0, 0.9134], ["O", "8j", 0.0107, 0.2476, 0.3084]], "relaxed_in": "r²SCAN", "starting_structure": "a calculated one from the Alexandria database"}, "ground_state": {"method": "r²SCAN", "program": "our DFT code", "energy_above_hull_meV_per_atom": 124, "magnetic_order": "ferromagnetic"}, "notes_on_the_results": {"notes": ["The basins leave out 2% of the cell, where the density is under 0.001 electrons per bohr³."]}, "run_times": {"this_property": ["Our DFT code, r²SCAN single point with Bader charges (12 atoms, 512 k-points, spin-polarised): 47 s on 16 vCPUs (Intel Xeon)."]}}